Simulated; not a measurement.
{"formula": "AuSn", "space_group": "Cmcm", "property": "Mössbauer parameters", "of": {"nucleus": "119Sn"}, "method": {"name": "r²SCAN", "program": "dft", "known_error": "In our tests its isomer shifts missed 27 measured ones by 0.12 mm/s on average, and its splittings were typically a quarter off, and too large for tin(II)."}, "notes": ["The parameters are for atoms at rest. Velocities are for the γ ray of 23.87 keV. The splitting has the sign of eQVzz, for the excited level's tabulated quadrupole moment Q of −132 mb (Stone, IAEA, INDC(NDS)-0833, 2021).", "The isomer shift is against CaSnO₃ or SnO₂, from the density at the nucleus by a straight line that is fitted to the measured shifts of 27 sites. How well it ranks similar crystals hasn't been tested.", "Spin–orbit coupling is left out, which can move the gradients at and beside Au and Sn. In our tests it moved some heavy elements' by next to nothing, and Bi's in Bi₂Se₃ by over half."], "structure": {"cell": {"a": 4.032, "b": 10.955, "c": 4.01}, "sites": [["Au", "4c", 0, 0.0989, 0.25], ["Sn", "4c", 0, 0.3562, 0.25]], "relaxed_in": "r²SCAN", "starting_structure": "a calculated one from the Alexandria database"}, "values": {"sites": {"Sn": {"isomer_shift_mm_per_s": 2.59, "quadrupole_splitting_mm_per_s": -0.3, "Vzz_1e21_V_per_m2": 3.51, "asymmetry": 0.49, "Vzz_axis": "along b (towards a neighbouring Au)"}}}, "ground_state": {"method": "r²SCAN", "program": "dft", "energy_above_hull_meV_per_atom": 53, "magnetic_order": "none"}, "notes_on_the_results": {"notes": ["By Löwdin's projections, Sn's valence shell holds 1.75 s and 2.54 p electrons, of which the p orbital along the axis of Vzz holds 0.82 electrons, and the two across it 0.86 each on average. These counts move charge from anions to cations, so they compare only between sites with like neighbours, and to about 0.03 electron. In our tests an imbalance of under 0.2 electron followed the gradient poorly. In a few test crystals an s electron was worth about +3.6 mm/s of shift, and a p electron −0.4.", "The remaining notes are on the crystal's structure and ground state.", "The crystal lies 53 meV per atom above another structure of this formula, a measured one (COD 1510301) in space group P6_3/mmc."]}, "run_times": {"this_property": ["r²SCAN single point with electric field gradients, 2 runs (4 atoms): 11 s (4,500 k-points) and 23 s (10,976 k-points) on 16 vCPUs (AMD EPYC).", "r²SCAN single point (4 atoms, 2,304 k-points): 28 s on 4 vCPUs (Intel Xeon).", "Together these used 11 vCPU-minutes."]}}